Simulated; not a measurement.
{"formula": "C13H20N2O5", "space_group": "C2/c", "property": "refractive index and optical absorption", "method": {"name": "r²SCAN+rVV10 by independent particles, moved to HSE06's gap, without excitons, local fields, phonons or spin–orbit coupling", "program": "dft", "known_error": "In our tests on three crystals of molecules or rare-gas atoms the refractive index was 6 to 9% too high, partly because their relaxed cells are denser than the measured ones."}, "notes": ["Local fields, which are strong in a molecule or a molecular ion, would lower the index most along its bonds, and can halve the birefringence, though they hardly changed a carbonate's.", "The onsets rest on HSE06's gap, which is too narrow in such crystals, and leave out excitons, which lower a real edge and so take back much of that error, or reverse it. In our two tests, that gap lay 0.3 and 0.4 eV above the measured edge of absorption.", "Coordinates of k are in the reciprocal axes of the conventional cell.", "The remaining notes are on the crystal's structure and ground state.", "In a crystal of molecules, the gap in r²SCAN+rVV10 was typically 35 to 45% narrower than by G₀W₀ in our tests."], "values": {"refractive_index_at_long_wavelengths": 1.63, "electronic_permittivity": 2.66, "refractive_index_at_589_nm": 1.65, "refractive_index_at_589_nm_by_polarisation": {"at 18° from c": 1.58, "along b": 1.67, "at 46° from a": 1.71}, "birefringence_at_long_wavelengths": 0.12, "birefringence_at_589_nm": 0.129, "abbe_number": 40, "onset_of_direct_absorption_at_1_per_μm_eV": 4.65, "onset_above_band_gap_eV": 0.25, "onset_of_direct_absorption_at_10_per_μm_eV": 5.41, "direct_absorption_at_589_nm_per_μm": 0, "efficiency_of_an_ideal_solar_cell_0.5_μm_thick_by_direct_absorption_percent": 0.0}, "structure": {"cell": {"a": 20.384, "b": 4.536, "c": 16.378, "beta": 117.99}, "sites": [["C", "4e", 0, 0.1289, 0.25], ["C", "8f", 0.0612, 0.2444, 0.0971], ["C", "8f", 0.1322, 0.1103, 0.3636], ["C", "8f", 0.1341, 0.2614, 0.4475], ["C", "8f", 0.1402, 0.2831, 0.1176], ["C", "8f", 0.1696, 0.0934, 0.0679], ["C", "8f", 0.186, 0.4812, 0.1774], ["H", "8f", 0.0233, 0.2703, 0.0235], ["H", "8f", 0.0574, 0.2518, 0.8003], ["H", "8f", 0.0467, 0.4026, 0.1361], ["H", "8f", 0.0514, 0.0223, 0.1151], ["H", "8f", 0.0922, 0.4342, 0.4267], ["H", "8f", 0.1461, 0.2766, 0.3257], ["H", "8f", 0.175, 0.0598, 0.8861], ["H", "8f", 0.1676, 0.3749, 0.7156], ["H", "8f", 0.1892, 0.3527, 0.4906], ["H", "8f", 0.2426, 0.5051, 0.1894], ["O", "4e", 0, 0.4044, 0.25], ["O", "8f", 0.1144, 0.0599, 0.5005], ["O", "8f", 0.2343, 0.0761, 0.0849], ["N", "8f", 0.0618, 0.0286, 0.8036]], "relaxed_in": "r²SCAN+rVV10", "starting_structure": "a measured one from the Crystallography Open Database"}, "ground_state": {"method": "r²SCAN+rVV10", "program": "dft", "energy_above_hull_meV_per_atom": 174, "magnetic_order": "none"}, "notes_on_the_results": {"notes": ["Every transition is moved up by 1.10 eV, which makes the least direct gap 4.43 eV, as in HSE06. The band gap in HSE06 is 4.40 eV, and without phonons nothing is absorbed between the two.", "The transition across r²SCAN+rVV10's least direct gap, at the zone-boundary point k = (1, 0, 0), is forbidden or nearly so: its Kane energy 2|p|²/m is under 0.01 eV. The first transition at that point whose mean Kane energy is 1 eV or more lies 2.08 eV higher.", "The polarisations' onsets lie close together: their spread, from where one reaches 1 per μm to where all do, is 0.08 eV.", "Up to 11 eV, the mean ε₂, smoothed by 0.1 eV, has peaks of 2.1 at 5.7 eV, 1.2 at 6.7 eV, 0.87 at 7.5 eV and 1.9 at 8.9 eV.", "The remaining notes are on the crystal's structure and ground state.", "Its volume ends 6% smaller than in the measured structure from which it began. The calculation leaves out thermal and zero-point expansion."]}, "run_times": {"this_property": ["HSE06 single point with band energies (80 atoms, 12 k-points, bands at 4 k-points): 53 s on 32 vCPUs (Intel Xeon).", "r²SCAN+rVV10 single point with independent-particle optics (80 atoms, 36 k-points, 287 bands, k·p interpolation between the k-points): 1.7 min on 16 vCPUs (Intel Xeon).", "r²SCAN+rVV10 single point with independent-particle optics (80 atoms, 36 k-points, 1 k-point for the optics, 107 empty bands): 43 s on 16 vCPUs (Intel Xeon).", "Together these used 67 vCPU-minutes."]}}